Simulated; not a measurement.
{"formula": "SmZn3P3", "space_group": "P6_3/mmc", "property": "Bader charges", "method": {"name": "r²SCAN, with Bader's analysis of the density", "program": "our DFT code", "known_error": "In our tests on ten compounds of lanthanides with 4f in the core, our DFT code's charge on the lanthanide was 0.03 to 0.08 e higher than VASP's, and no other element's differed by more."}, "notes": ["Sites are numbered by element in the order of the structure's list, and are given only where an element's atoms differ by 0.05 e or more.", "A Bader charge is not an oxidation state: in a salt it's usually smaller, and in an alloy it also counts how the atoms share the space.", "Our own script averages the atoms' charges, and gives any maximum of the density on a bond between two like atoms of a non-metal or metalloid to those atoms.", "The remaining notes are on the crystal's structure and ground state.", "Sm is calculated as trivalent, with its 4f electrons held in the core, so their moment and levels are left out. Its PAW file is pslibrary's, regenerated with an added f projector that was set by agreement with VASP.", "Sm's empty 4f level may really lie below the conduction band, and narrow the gap."], "caution": "The crystal's structure or ground state is in some doubt; see the notes after the results.", "structure": {"cell": {"a": 4.001, "c": 19.919}, "sites": [["Sm", "2a", 0, 0, 0], ["Zn", "2c", "1/3", "2/3", 0.25], ["Zn", "4f", "1/3", "2/3", 0.6296], ["P", "2d", "1/3", "2/3", 0.75], ["P", "4f", "1/3", "2/3", 0.087]], "relaxed_in": "r²SCAN", "starting_structure": "a calculated one from the Materials Project"}, "values": {"mean_charges_e": {"Sm": 1.73, "Zn": 0.66, "P": -1.24}, "charges_of_unlike_sites_e": {"P1": -0.98, "P2": -1.37}, "mean_basin_volumes_Å3": {"Sm": 17.8, "Zn": 14.5, "P": 25.6}}, "ground_state": {"method": "r²SCAN", "program": "our DFT code", "energy_above_hull_meV_per_atom": 0, "magnetic_order_without_4f_moments": "none"}, "notes_on_the_results": {"notes": ["The remaining notes are on the crystal's structure and ground state.", "In r²SCAN, a gap as narrow as this crystal's is often half the real one, or less."]}, "run_times": {"this_property": ["Our DFT code, r²SCAN single point with Bader charges (14 atoms, 162 k-points): 22 s on 4 vCPUs (AMD EPYC)."]}}